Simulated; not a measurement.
{"formula": "Rb3TlU2Te6", "space_group": "C2/m", "property": "band gap", "method": {"name": "HSE06, without phonons or spin–orbit coupling", "program": "dft", "known_error": "We have no test on such magnets, and in our tests on four magnetic dioxides of actinides HSE06 missed the measured gap by 0.3 eV on average."}, "notes": ["Whether the gap is direct is judged in the zone of the magnetic cell, which is twice as large as the crystal's primitive cell and folds its bands.", "Spin–orbit coupling, which is left out, splits a partly filled f shell, and may change this gap markedly.", "The remaining notes are on the crystal's structure and ground state.", "A partly filled 5f shell has several states in r²SCAN, and a calculation can end in one that is up to 0.1 eV per atom above the lowest, with another gap and another ranking of the magnetic orders.", "The ground state's moments on uranium are the spins alone, without the orbital moments that spin–orbit coupling brings. The real moments on uranium, and their order, may be quite different, or they may vanish.", "r²SCAN+rVV10 can choose the wrong magnetic order, or give one to a crystal that really has none."], "caution": "The crystal's structure or ground state is in some doubt; see the notes after the results.", "values": {"band_gap_eV": 1.17, "gap_type": "indirect", "least_direct_gap_eV": 1.2, "band_gap_with_spin_orbit_eV": null}, "structure": {"cell": {"a": 21.131, "b": 4.624, "c": 10.03, "beta": 105.69}, "sites": [["Rb", "2a", 0, 0, 0], ["Rb", "4i", 0.3466, 0, 0.6611], ["Tl", "2c", 0, 0, 0.5], ["U", "4i", 0.3313, 0, 0.1662], ["Te", "4i", 0.171, 0, 0.6314], ["Te", "4i", 0.178, 0, 0.057], ["Te", "4i", 0.4747, 0, 0.2456]], "relaxed_in": "r²SCAN+rVV10", "starting_structure": "a calculated one from the Alexandria database"}, "ground_state": {"method": "r²SCAN+rVV10", "program": "dft", "energy_above_hull_meV_per_atom": 12, "band_gap_eV": 0.54, "band_gap_with_spin_orbit_eV": 0.47, "magnetic_order": "antiferromagnetic"}, "notes_on_the_results": {"notes": ["HSE06 with spin–orbit coupling isn't set up here for magnets. The change that the coupling makes in r²SCAN+rVV10 would leave a gap of 1.10 eV, but what it does to this partly filled shell there needn't hold in HSE06.", "The remaining notes are on the crystal's structure and ground state.", "In its magnetic order, a distortion strains the crystal by up to 0.4% and shifts atoms by up to 0.01 Å, which is averaged out in the structure that is given.", "The ground state's band edges weren't searched for again with spin–orbit coupling, so its gap with that may be too wide."]}, "run_times": {"this_property": ["HSE06 single point with band energies, 2 runs (24 atoms, 6 k-points, bands at 7 k-points, spin-polarised): 31 to 81 min each on 32 vCPUs.", "PBEsol+U single point, 2 runs (24 atoms, 4 k-points, spin-polarised): 44 s to 16 min each on 4 vCPUs (Intel Xeon).", "PBEsol+U search for the lowest filling of the orbitals (24 atoms, 4 k-points, spin-polarised, light settings): 18 min on 4 vCPUs (Intel Xeon).", "HSE06 single point with band energies, with its SCF unconverged (24 atoms, 6 k-points, bands at 7 k-points, spin-polarised): 3.1 min on 32 vCPUs (AMD EPYC).", "Together these used 64 vCPU-hours."]}}